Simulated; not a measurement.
{"formula": "YSc3O6", "space_group": "Ia-3", "property": "point defect", "of": {"defect": "Y vacancy"}, "method": {"name": "HSE06 supercell at one k-point, with the atoms relaxed from where r²SCAN left them after a search in PBEsol, and corrected for its size, with r²SCAN's changes of energy in a larger supercell of 160 atoms", "program": "VASP 6.6.1, with our DFT code for the band gap and the permittivities, and pydefect 0.10.1 for the correction", "known_error": "This sort of defect wasn't checked systematically, but donors' levels deeper than 0.1 eV were 0.3 eV from measured ones on average, and anion vacancies' 0.5 eV; it binds localised holes less deeply than our study in r²SCAN, by up to 2 eV in the widest gaps; those tests had no larger supercell and no relaxation in the hybrid."}, "notes": ["At a charge of −1 or above, the vacancy's holes can bond the anions around it in many ways. So further starting structures brought those anions together, or moved one towards the empty site. The most promising new structures, if any, were also relaxed in r²SCAN, and count where it finds them clearly lower. A still lower one isn't ruled out.", "Only the nearest neighbours are listed, so longer bonds may be left out.", "The remaining notes are on the crystal's structure and ground state.", "The gap in r²SCAN is typically 20 to 30% too narrow, by our tests."], "caution": "Some of these results are doubtful; see the notes after them.", "values": {"host_band_gap_eV": 5.43, "stable_charges": null, "transition_levels": [{"charges": "+3/+2", "above_valence_band_eV": 0.57, "below_conduction_band_eV": 4.86}, {"charges": "+2/+1", "above_valence_band_eV": 0.83, "below_conduction_band_eV": 4.6}, {"charges": "+1/0", "above_valence_band_eV": 1.31, "below_conduction_band_eV": 4.12}, {"charges": "0/-2", "above_valence_band_eV": null, "below_conduction_band_eV": null}, {"charges": "-2/-3", "above_valence_band_eV": 1.54, "below_conduction_band_eV": 3.89}]}, "structure": {"cell": {"a": 10.032}, "sites": [["Y", "8a", 0, 0, 0], ["Sc", "24d", 0.2804, 0, 0.25], ["O", "48e", 0.1022, 0.1484, 0.6318]], "relaxed_in": "r²SCAN", "starting_structure": "an ordered model of a disordered alloy, made by putting other elements into a structure from the Materials Project or the Crystallography Open Database and relaxing it with the learned potential PET-OMat"}, "ground_state": {"method": "r²SCAN", "program": "our DFT code", "energy_above_hull_meV_per_atom": 33, "magnetic_order": "none"}, "notes_on_the_results": {"notes": ["Charges from +3 to −3 were calculated, in a supercell of 80 atoms whose images lie 10.0 Å apart. There, at one mean-value k-point, away from Γ, VASP relaxed 55 defect structures with PBEsol, and then, with r²SCAN, the best at each charge that the defect held. A relaxation stops, often at its first step in the second functional, once it is predicted to gain under 4 meV more in the first or 8 meV in the second, and that gain is counted. One that runs out of steps may have up to 50 meV left. The size correction (after Kumagai and Oba) uses a static permittivity of 17.1.", "VASP then relaxed the perfect cell and eight of the defect's structures in HSE06, on the same lattice. The perfect cell's atoms moved by up to 0.01 Å, which gained 0.01 eV, and the defect's structures were given the same moves beforehand. The valence-band top is the perfect cell's highest level, moved by r²SCAN's step from its k-point to the true top. The gap of 5.43 eV is HSE06's by our DFT code on r²SCAN's structure, plus the 0.02 eV by which relaxing widened it at the cell's k-point.", "The study in r²SCAN has these doubts. The closed shell at a charge of −1 came out unstable beside a stable open one, from whose structure it wasn't started. So a lower form or spin of it may have been missed, and its energy and levels aren't settled. With the Fermi level at the valence-band top, Sc on Y's site and a distant vacancy of Sc together cost 1.4 eV less, so there this vacancy may turn into such a pair. By this method a hole also traps itself in the perfect crystal, by 0.48 eV, so no more than the rest of its depth binds it to the defect. The hybrid started only from its structures, so a level beside a charge of −1 isn't settled here either.", "With r²SCAN, VASP also relaxed the states that are stable or nearly so in a larger supercell, of 160 atoms whose images lie 14.2 Å apart, and corrected them likewise. That changed their energies by +0.09 eV at +2, +0.11 eV at +1, +0.07 eV at 0, +0.05 eV at −1, +0.04 eV at −2 and +0.11 eV at −3. HSE06 wasn't run in that cell, and its energies at those charges are given the same changes.", "As the Fermi level rises through the gap, the defect's charge seems to go from +3 to +2, then +1, then 0, then −2, then −3. (+3/+2) lies 0.57 eV above the valence-band top and 4.86 eV below the conduction-band bottom. (+2/+1) lies 0.83 eV above the valence-band top and 4.60 eV below the conduction-band bottom. (+1/0) lies 1.31 eV above the valence-band top and 4.12 eV below the conduction-band bottom. (0/−2) isn't settled, and came out 1.47 eV above the valence-band top and 3.96 eV below the conduction-band bottom. It takes more than one electron at once (negative U), and there the charge −1 lies 0.23 eV higher. (−2/−3) lies 1.54 eV above the valence-band top and 3.89 eV below the conduction-band bottom.", "Counting from the valence-band top, the study from r²SCAN's energies, in HSE06's gap of 5.41 eV on r²SCAN's structure, has (+2/+1) at 0.90 eV; (+1/0) at 1.13 eV; (0/−2) unsettled at 1.17 eV; (−2/−3) at 1.75 eV. That study's energy at a charge of −2 isn't plain r²SCAN's, whose self-interaction tends to spread a carrier. The trapped hole's energy is taken from its orbital, as calculated in the same structure without that carrier. Not all of that study's levels are settled.", "At a charge of −3, its 6 nearest O (at first 2.24 Å away) move about 0.2 Å outwards. At a charge of −2, with one unpaired electron and 77% of the atoms' spin on one O, its 6 nearest O (at first 2.24 Å away) move about 0.15 Å outwards. At a charge of 0, with one unpaired electron and 88% of the atoms' spin on two O, one O atom nearby moves 1.6 Å towards the site, and then has 1 O at 1.34 Å. At a charge of +1, one O atom nearby moves 1.7 Å towards the site, and then has 2 O at 1.44 Å. At a charge of +2, with one unpaired electron and 73% of the atoms' spin on one O, one O atom nearby moves 2.2 Å, into the empty site, and then has 2 O at 1.41 to 1.45 Å.", "At a charge of −1 it can rearrange, but the best such structure that was found misses being stable by 0.23 eV where it comes nearest: one O atom nearby moves 1.2 Å towards the site, and then has 1 O at 1.49 Å.", "The defect's own relaxation in HSE06 gained 0.12 eV at +3, 0.15 eV at +2, 0.08 eV at +1, 0.07 eV at 0, 0.03 eV at −1, 0.02 eV at −2 and 0.02 eV at −3. With self-interaction taken out, the study in r²SCAN traps a hole 1.75 eV from the valence-band top, at a charge of −2. Methods can differ by half an eV or more on such a carrier, even on one structure.", "The following capture's numbers are only for information, and aren't settled, since one of its two states isn't counted as stable. At a charge of 0 the defect can capture an electron from the conduction-band bottom, which frees 3.73 eV. The atoms then move, by 3.4 amu^½ Å in mass-weighted distance, and give 1.65 eV to phonons, so the emission peaks at 2.08 eV. Of that relaxation, 0.36 eV is the correction for the cell's size, mostly for the ions' polarisation beyond it. The motion and its forces are only those within the cell. By the forces that set off that motion, the phonons' mean energy is 78 meV, and so the Huang–Rhys factor is 21. That makes the band 0.84 eV wide at half its height in the cold, and 0.89 eV at 300 K. The two states' parabolas cross 0.65 eV up, which is the classical barrier to capture without light. Any error in HSE06's gap passes into these energies. This capture is at the level (0/−1), 1.70 eV above the valence-band top and 3.73 eV below the conduction-band bottom. That isn't among the levels above, since the state at a charge of −1 misses being stable by 0.23 eV where it comes nearest. In that state, one O atom nearby moves 1.2 Å towards the site, and then has 1 O at 1.49 Å.", "HSE06 often makes so wide a gap too narrow, by a few tenths of an eV or, in the widest, by over 2 eV, so levels may lie further from one edge or both than is given, and one just inside the true gap may be missed."]}, "run_times": {"this_property": ["Our DFT code, r²SCAN single point (40 atoms, 3×3×3 k-mesh): 6 s on 16 vCPUs (AMD EPYC).", "Our DFT code, HSE06 single point with band energies (40 atoms, 3×3×3 k-mesh, bands at 4 k-points): 2.9 min on 16 vCPUs (AMD EPYC).", "Our DFT code, r²SCAN single point with band energies (40 atoms, 32 k-points, bands at 4 k-points): 40 s on 4 vCPUs (Intel Xeon Platinum 8259CL).", "Our DFT code, r²SCAN DFPT Γ-point phonons, permittivity and Born charges with their ground state (40 atoms, 3×3×3 k-mesh, further k-points of its own for the field's response): 1.7 min on 16 vCPUs (AMD EPYC).", "pydefect, finite-size charge corrections, 79 runs: 2 to 5 s each on 4 vCPUs, summing to 3.1 min.", "Its runs, timed or not, include those on the perfect crystal, and the semilocal search for the defect's structures."]}}